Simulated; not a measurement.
{"formula": "NiWO(PO4)2", "space_group": "Pnma", "property": "Bader charges", "method": {"name": "r²SCAN+U (U = 2.4 eV on Ni and 3 eV on W), with Bader's analysis of the density", "program": "our DFT code", "known_error": "In our tests on over 100 crystals, our DFT code's and VASP's mean charges of an element differed by 0.01 e in the median, and by about 0.3 e at most, in perchlorates, where our DFT code's match a calculation with all the electrons."}, "notes": ["Sites are numbered by element in the order of the structure's list, and are given only where an element's atoms differ by 0.05 e or more.", "A Bader charge is not an oxidation state: in a salt it's usually smaller, and in an alloy it also counts how the atoms share the space.", "Our own script averages the atoms' charges, and gives any maximum of the density on a bond between two like atoms of a non-metal or metalloid to those atoms.", "The values leave out spin–orbit coupling.", "The remaining notes are on the crystal's structure and ground state.", "In our tests on oxides of divalent Mn or Ni, the gap in r²SCAN with a U was mostly too narrow, by up to 1.8 eV.", "r²SCAN+U can choose the wrong magnetic order, or give one to a crystal that really has none."], "caution": "The crystal's structure or ground state is in some doubt; see the notes after the results.", "values": {"mean_charges_e": {"Ni": 1.44, "W": 3.25, "P": 3.88, "O": -1.38}, "charges_of_unlike_sites_e": {"P1": 3.84, "P2": 3.92, "O1": -1.45, "O2": -1.02, "O3": -1.37, "O4": -1.3, "O5": -1.5, "O6": -1.42, "O7": -1.49}, "mean_basin_volumes_Å3": {"Ni": 8.9, "W": 8.8, "P": 2.9, "O": 16.1}}, "structure": {"cell": {"a": 13.904, "b": 6.336, "c": 7.818}, "sites": [["Ni", "4a", 0, 0, 0], ["W", "4c", 0.1273, 0.25, 0.356], ["P", "4c", 0.3203, 0.25, 0.3826], ["P", "4c", 0.4415, 0.25, 0.8432], ["O", "4c", 0.0255, 0.25, 0.5301], ["O", "4c", 0.0605, 0.25, 0.1633], ["O", "4c", 0.236, 0.25, 0.5207], ["O", "4c", 0.2446, 0.25, 0.2253], ["O", "4c", 0.4741, 0.25, 0.6597], ["O", "8d", 0.1211, 0.5549, 0.3795], ["O", "8d", 0.1237, 0.5482, 0.883]], "relaxed_in": "r²SCAN+U (U = 2.4 eV on Ni and 3 eV on W)", "starting_structure": "a calculated one from the Materials Project"}, "ground_state": {"method": "r²SCAN+U", "program": "our DFT code", "energy_above_hull_meV_per_atom": 59, "magnetic_order": "ferromagnetic", "kind_of_order_is_decided_in_this_method": false}, "notes_on_the_results": {"notes": ["The basins leave out 2% of the cell, where the density is under 0.001 electrons per bohr³.", "The remaining notes are on the crystal's structure and ground state.", "The magnetic order is undecided, since the lowest states are too close to rank with confidence."]}, "run_times": {"this_property": ["Our DFT code, r²SCAN+U single point with Bader charges (52 atoms, 72 k-points, spin-polarised): 3.9 min on 16 vCPUs (Intel Xeon)."]}}